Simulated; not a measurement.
{"formula": "Ba3Mn2RuO9", "space_group": "R3m", "property": "piezoelectric response", "method": {"name": "r²SCAN+U (U = 1.7 eV on Mn), from the Berry phases and stresses of strained cells, the Born charges and the vibrations at Γ, at 0 K", "program": "dft", "known_error": "In our tests of r²SCAN on three crystals like wurtzite, d₃₃ was 2 to 20% from the measured one, and a soft crystal's coefficients, or those whose electrons' and atoms' parts largely cancel, can be much further off; none of those tests was on a magnet."}, "notes": ["The coefficients are the independent ones of one domain, in Voigt's notation, with x along a and y in the plane of a and b. e is for a held strain, and d for a free crystal. Both change sign in the inverted crystal.", "The remaining notes are on the crystal's structure and ground state.", "r²SCAN+U can choose the wrong magnetic order, or give one to a crystal that really has none."], "caution": "The crystal's structure or ground state is in some doubt; see the notes after the results.", "values": {"largest_longitudinal_e_C_per_m2": null, "largest_longitudinal_d_pC_per_N": null, "largest_shear_d_pC_per_N": null, "size_of_hydrostatic_d_pC_per_N": null, "largest_longitudinal_g_mV_m_per_N": null, "largest_thickness_coupling_k2_percent": null, "largest_shear_thickness_coupling_k2_percent": null, "largest_clamped_film_e31f_C_per_m2": null, "largest_harvesting_figure_GPa": null, "e_C_per_m2": null, "d_pC_per_N": null}, "structure": {"cell": {"a": 5.711, "c": 21.327}, "sites": [["Ba", "3a", 0, 0, 0], ["Ba", "3a", 0, 0, 0.217], ["Ba", "3a", 0, 0, 0.4371], ["Mn", "3a", 0, 0, 0.7204], ["Mn", "3a", 0, 0, 0.8366], ["Ru", "3a", 0, 0, 0.6014], ["O", "9b", 0.1466, 0.8534, 0.7776], ["O", "9b", 0.1706, 0.8294, 0.5508], ["O", "9b", 0.1831, 0.8169, 0.3302]], "relaxed_in": "r²SCAN+U (U = 1.7 eV on Mn)", "starting_structure": "a calculated one from the Materials Project"}, "ground_state": {"method": "r²SCAN+U", "program": "dft", "energy_above_hull_meV_per_atom": 12, "magnetic_order": "antiferromagnetic", "kind_of_order_is_decided_in_this_method": false}, "notes_on_the_results": {"notes": ["No reliable coefficients were found. With the atoms free, the lowest eigenvalue of the elastic constants, which counts a shear's constant twice, is −38.0 GPa, and still −34.4 GPa with the vibrations and strains stiffened by their likely error, so in this method the structure is mechanically unstable. The lowest eigenvalue belongs to a strain in the proportions ε₁ = 0.4, ε₂ = ε₆ = −0.4, ε₄ = 1, ε₅ = −0.6, with x along a and y in the plane of a and b. What the strained cells gave in r²SCAN+U follows. Those numbers are for a cell that is held in this shape, and don't count as results. Elastic constants, with the atoms free and no field: C₁₁ = 182, C₁₂ = 94.5, C₁₃ = 58.0, C₃₃ = 247, C₄₄ = 8.6 and C₁₄ = −16.7 GPa. Piezoelectric stress coefficients, with x along a and y in the plane of a and b: e₁₅ = 0.16, e₂₂ = −0.43, e₃₁ = −0.28 and e₃₃ = −0.52 C/m².", "The remaining notes are on the crystal's structure and ground state.", "The magnetic order is in doubt, since the runs that ranked the orders may have filled the orbitals differently.", "In its magnetic order, a distortion strains the crystal by up to 0.7% and shifts atoms by up to 0.03 Å, which is averaged out in the structure that is given.", "The crystal has moments on Ru, which has no U, and in our tests on such compounds the gap in r²SCAN+U was typically a third of HSE06's.", "The ground state leaves out spin–orbit coupling, which is strong on Ru, and can change or remove the moments, and with them the order and any gap."]}, "run_times": {"this_property": ["r²SCAN+U finite-difference Γ-point phonons with their ground state (30 atoms, 100 k-points, spin-polarised): 37 min on 16 vCPUs (AMD EPYC).", "r²SCAN+U single point with Berry-phase polarisation, 64 runs (30 atoms, spin-polarised): from 42 s to 4.3 min (both of those: 140 k-points) on 16 vCPUs, summing to 1.9 h.", "HSE06 single point (30 atoms, 24 k-points, spin-polarised): 11 min on 16 vCPUs (AMD EPYC).", "HSE06 DFPT permittivity and Born charges with their ground state (30 atoms, 24 k-points, further k-points of its own for the field's response, spin-polarised): 12 min on 32 vCPUs (AMD EPYC).", "Together these used 50 vCPU-hours."]}}